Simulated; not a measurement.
{"formula": "Sr3DyRhO6", "space_group": "R-3c", "property": "quasiparticle band gap", "method": {"name": "G₀W₀ from r²SCAN, without phonons or spin–orbit coupling", "program": "our DFT code", "known_error": "In our tests on nine compounds of Fe, Co, Ni, Ru or Pt without moments, whose gaps are under 3 eV, G₀W₀ from r²SCAN missed the measured gap by 0.25 eV on average, and was usually too wide."}, "notes": ["The 4f electrons of Dy are held in the core, so this is the gap between the other bands, and any 4f level inside it is missed. There is no harder PAW file with that core, so every run has the usual one for Dy.", "Excitons absorb light below this gap: by some tens of meV in a covalent semiconductor, by up to several tenths of an eV in an oxide, and by 1 to 4 eV where molecular ions or separate groups, such as NO₂⁻ or VO₄³⁻, hold them.", "Our DFT code gives the quasiparticle levels, and our own scripts extrapolate them in plane waves and k-points and interpolate them onto a denser mesh of k-points.", "Coordinates of k are in the reciprocal axes of the conventional cell.", "The remaining notes are on the crystal's structure and ground state.", "Dy is calculated as trivalent, with its 4f electrons held in the core, so their moment and levels are left out. Its PAW file is pslibrary's, regenerated with an added f projector that was set by agreement with VASP."], "structure": {"cell": {"a": 9.777, "c": 11.318}, "sites": [["Sr", "18e", 0.3695, 0, 0.25], ["Dy", "6a", 0, 0, 0.25], ["Rh", "6b", 0, 0, 0], ["O", "36f", 0.0224, 0.1789, 0.3876]], "relaxed_in": "r²SCAN", "starting_structure": "a calculated one from the Materials Project"}, "values": {"band_gap_eV": 4.24, "gap_type": "indirect, but nearly direct", "valence_top_at": "zone-boundary point k = (0.5, 0.5, 0)", "conduction_bottom_at": "near k = (0.48, 0.05, 0.25)", "least_direct_gap_eV": 4.29, "least_direct_gap_at": "zone-boundary point k = (0.5, 0.5, 0)", "numerical_error_eV": 0.06, "quasiparticle_weight_at_valence_top": 0.75, "quasiparticle_weight_at_conduction_bottom": 0.77, "gap_between_the_same_states_in_r²SCAN_eV": 2.62, "gap_between_the_same_states_with_bare_exchange_eV": 13.2}, "ground_state": {"method": "r²SCAN", "program": "our DFT code", "energy_above_hull_meV_per_atom": 0, "band_gap_eV": 2.62, "magnetic_order_without_4f_moments": "none"}, "notes_on_the_results": {"notes": ["Other k-points, in another valley or along a flat band, lie so near an edge in energy that whether the gap is direct is too close to tell. Taken at face value, the valence band is 0.02 eV lower at Γ than at the zone-boundary point k = (0.5, 0.5, 0), and the conduction band is 0.05 eV higher at the zone-boundary point k = (0.5, 0.5, 0) than at a point near k = (0.48, 0.05, 0.25).", "On 16 k-points, with the screening and the empty bands cut off at 100 eV, G₀W₀'s gap is an unconverged 4.15 eV. Extrapolating the mesh, from 8 and 16 points, changes that by −0.01 eV. Extrapolating the basis, by runs with harder PAW files and cutoffs of up to 260 eV on a coarser mesh, and by a remainder that is fitted to higher cutoffs in small cells, changes it by +0.10 eV. An edge lies between the mesh's points, where the correction is interpolated. The numerical error is about ±0.06 eV, mostly from the basis."]}, "run_times": {"this_property": ["Our DFT code, G₀W₀@r²SCAN quasiparticle energies with their ground state, 3 runs (22 atoms): from 21 s (4 k-points, 803 bands, 100 eV screening cutoff) to 64 s (4 k-points, 857 bands, 105 eV screening cutoff) on 4 vCPUs (Intel Xeon), summing to 2.2 min.", "Our DFT code, G₀W₀@r²SCAN quasiparticle energies with their ground state, 2 runs (22 atoms): 14 s (16 k-points, 803 bands, 100 eV screening cutoff) and 22 s (4 k-points, 1,597 bands, 165 eV screening cutoff) on 16 vCPUs.", "Our DFT code, G₀W₀@r²SCAN quasiparticle energies with their ground state (22 atoms, 4 k-points, 3,067 bands, 260 eV screening cutoff): 45 s on 60 vCPUs (Intel Xeon).", "Our DFT code, r²SCAN single point with band energies (22 atoms, 32 k-points, bands at 1 k-point): 17 s on 4 vCPUs (Intel Xeon).", "Together these used 65 vCPU-minutes."]}}